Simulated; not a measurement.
{"fragment": "CH3CH2O", "formula": "C2H5O", "covered_by": "(Cp)*, 3 in the cell, or 1.9 a nm²", "abbreviations": {"Cp": "cyclopentadienyl, C5H5"}, "face": "Ir(111)", "about": "Part of a network of reactions for the thermal atomic layer deposition of Ir on itself. The slab was cut from the crystal at rev-vdW-DF2's lattice (a = 3.859 Å), and is 11.1 Å thick, with its lowest 67% of atoms held. In rev-vdW-DF2's tests of this slab with Cl, CO and an adatom, a finer k-mesh than the energies' moved an energy of adsorption by up to 0.02 eV (1.0%), a wider cell (where the site was the same) by 0.05 eV (2.3%), and more held layers by 0.06 eV (2.9%), where the percentages are of those energies' mean size.", "method": "Plane-wave PAW DFT in our DFT code. rev-vdW-DF2 made the structures and vibrations, from starts that learned potentials proposed, and r²SCAN+rVV10, optB88-vdW and RPBE are single points on those structures. optB88-vdW is close kin to rev-vdW-DF2, so their agreement shows little. RPBE has no dispersion, so it binds large fragments too weakly, to the slab and to each other. A star marks what is adsorbed. Energies are electronic, with no zero-point energy unless they say so. PET-MAD ran with D3 dispersion. The slab is Ir150, with its lowest 100 atoms held, in a cell of 1.61 nm² by 30 Å, with a dipole correction. Its k-mesh is 2×2 shifted for structures and 3×3 shifted for energies, which are extrapolated from a Gaussian smearing of 0.2 eV. Each energy had a search for lower electronic states. rev-vdW-DF2's also tested for a magnet, and the other methods have spin only where it found one. In a bond or a structure the slab's atoms are marked (s) and the layer's (l), and z is from the slab's highest atom under the layer alone. Atoms count as bonded within 1.22 times the sum of their covalent radii plus 0.1 Å, and hollows of different stacking aren't told apart. Wavenumbers are with the slab held still, so by the reduced mass the stretch of a bond to one of its atoms is too low, by up to about half where that atom is much the lighter. The layer is held still too, so the stretch of a heavy atom's bond to one of its light atoms can be several times too low. The layer's copies are spectators, and whatever the equation names is added to them. Every structure has that same count, which stay whole on the slab but are arranged anew, and its energy is taken against the layer alone, as its own search arranged it, which needn't be the lowest way. What is added can squeeze the spectators into the rest of a small cell, which can cost more than on a wide face at this coverage. Only a metal atom that is added, bare or in a complex, may bond to spectators, and not if one of its ligands is their like. Any other bond to one counts as another species, and so as another step. Whether such a layer would form, or last at a process's temperature, isn't tested here.", "the_layer_alone_in_rev-vdW-DF2": {"copies_by_their_bonds": {"C to 1 Ir (×5)": 3}}, "known_errors": ["Against 9 binding energies of H, O and small molecules on Ru, Rh and Ir, derived from measurements, the mean absolute error was 0.33 eV (29% of the mean size) in rev-vdW-DF2, 0.49 (43%) in r²SCAN+rVV10, 0.33 (29%) in optB88-vdW and 0.29 (25%) in RPBE. In rev-vdW-DF2, all of them were too strong. RPBE's error is mostly that of NH₃ and two alkanes, which it binds too weakly or not at all. In rev-vdW-DF2, 7 differences between them of over 0.2 eV (0.61 on average) were 25% off, and 100% had the right sign. So rev-vdW-DF2 missed our pass mark (0.2 eV and 25%, with differences under 50% off and 85% right in sign). Trends between faces are barely tested. No measured case had a halogen, a precursor or a large ligand, or was on Mo or a compound.", "That check is of clean faces. Among spectators only two values were checked, water's binding among O on Ru and CO's barrier to burning among O on Rh (with 0.44 of a layer, against the measured 0.5), and the mean absolute error was 0.18 eV (20% of the mean size) in rev-vdW-DF2, 0.33 (37%) in r²SCAN+rVV10, 0.18 (21%) in optB88-vdW and 0.27 (30%) in RPBE. These are too few for a pass.", "A lower arrangement may exist. A fragment that is no step's reactant has seldom had such a start.", "Of 161 random states and tops on covered faces, a search twice as long from another seed found one lower by over 0.1 eV for 29 (18%), by 1.12 eV at most, and only a higher one for 25. It found one for 1 of the 2 that had none.", "In 14 random cases with no spin in the narrower cells, VASP's r²SCAN+rVV10 gave the saddles' heights over their two ends within 0.008 eV of this program's on average (1.0% of their mean size), and 0.04 eV at worst."], "search": "The learned potential PET-MAD relaxed 73 starts, and then 32 changes to the lowest. Some were set aside, as it broke up (3 starts); it bonded to a spectator (2 starts). Another learned potential relaxed the lowest again. DFT relaxed 4 of the proposed structures.", "reaction": "2 CH4(g) + H2O(g) → CH3CH2O* + 2.5 H2(g)", "its_energy_eV": {"covered": {"rev-vdW-DF2": 1.54, "r²SCAN+rVV10": 1.59, "optB88-vdW": 1.43, "RPBE": 2.77, "range": "1.34 eV, 73% of their mean size (0.16 eV without RPBE)", "signs": "agree"}, "clean": {"rev-vdW-DF2": 1.48, "r²SCAN+rVV10": 1.48, "optB88-vdW": 1.4, "RPBE": 2.64}}, "rise_from_the_clean_face_eV": {"rev-vdW-DF2": 0.06, "r²SCAN+rVV10": 0.11, "optB88-vdW": 0.03, "RPBE": 0.14, "range": "0.11 eV, of values near zero (0.08 eV without RPBE)", "signs": "too near zero to tell"}, "in_rev-vdW-DF2": {"bonded": "O to 1 Ir", "bonded_on_the_clean_face": "O to 3 Ir", "bonds_to_the_slab_Å": {"O8–Ir(s)": [2.02]}, "own_bonds_Å": {"C1–H2": 1.1, "C1–H3": 1.1, "C1–H4": 1.1, "C1–C5": 1.52, "C5–H6": 1.12, "C5–H7": 1.12, "C5–O8": 1.4}, "bader_charge_e": -0.46, "bader_charges_e": {"C1": 0.02, "H2": -0.0, "H3": -0.0, "H4": -0.01, "C5": 0.54, "H6": -0.02, "H7": -0.01, "O8": -0.98}, "work_function_eV": {"the_layer_alone": 4.04, "with_it": 4.03}, "wavenumbers_cm-1": "56 74 134 218 230 256 276 554 789 885 1017 1083 1104 1215 1291 1343 1386 1426 1441 2643 2738 2937 3003 3007", "to_the_nearest_spectators_Å": ["O8–H(l) 2.01", "H6–H(l) 2.02", "O8–H(l) 2.25"], "structure_Å": "C1 0.00 0.00 4.06; H2 0.15 -0.99 4.52; H3 -0.84 0.49 4.58; H4 0.91 0.59 4.23; C5 -0.30 -0.13 2.58; H6 -0.47 0.89 2.12; H7 -1.27 -0.66 2.41; O8 0.75 -0.77 1.92; Ir(s) 0.69 -0.87 -0.10; H(l) 0.52 -2.71 2.41; H(l) -1.44 2.63 2.46; H(l) 2.66 0.36 2.32"}, "notes": ["Some of the clean face's values are from a cell of another width."], "run_times": ["a search for a fragment's layers with the learned potential PET-MAD (230 atoms): 4,885 s on 16 vCPUs (AMD EPYC).", "anneals by molecular dynamics, and relaxations with a learned potential, and not DFT (180 atoms): 146 s on one shared H100.", "relaxations with a learned potential, and not DFT, 2 runs (180 to 188 atoms): 1 to 3 s each on one shared H100.", "rev-vdW-DF2 relaxation of a slab in our DFT code, 8 runs (180 to 188 atoms): 257 to 403 s each on 16 vCPUs (AMD EPYC, Intel Xeon).", "a run of our DFT code that needed more memory, 2 runs (180 to 188 atoms): 241 to 338 s each on 16 vCPUs (AMD EPYC).", "rev-vdW-DF2 single point on a slab in our DFT code, with a search for lower electronic states, 2 runs (180 to 188 atoms): 756 to 884 s each on 32 vCPUs (AMD EPYC).", "a search for a fragment's poses with the learned potential PET-MAD (158 atoms): 1,256 s on 16 vCPUs (AMD EPYC).", "a search for a fragment's poses among spectators with the learned potential PET-MAD (188 atoms): 710 s on 16 vCPUs (AMD EPYC).", "r²SCAN+rVV10 single point on a slab in our DFT code, with a search for lower electronic states, 2 runs (180 to 188 atoms): 746 to 969 s each on 16 vCPUs (AMD EPYC, Intel Xeon).", "optB88-vdW single point on a slab in our DFT code, with a search for lower electronic states, 2 runs (180 to 188 atoms): 319 to 331 s each on 16 vCPUs (AMD EPYC).", "RPBE single point on a slab in our DFT code, with a search for lower electronic states, 2 runs (180 to 188 atoms): 235 to 448 s each on 16 vCPUs (AMD EPYC, Intel Xeon).", "rev-vdW-DF2 single point on a slab in our DFT code, with a search for lower electronic states (180 atoms): 118 s on 16 vCPUs (AMD EPYC).", "rev-vdW-DF2 force constants of an adsorbate by finite differences in our DFT code, 2 runs (188 atoms): 1,230 to 1,396 s each on 16 vCPUs (AMD EPYC)."]}